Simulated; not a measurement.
{"formula": "Pd2Au5Zn5", "space_group": "C2/m", "property": "electric field gradients and quadrupole couplings", "method": {"name": "r²SCAN", "program": "our DFT code", "known_error": "These runs use's own PAW data, which differ from the ground state's."}, "notes": ["The gradients are for atoms at rest. Vzz is the tensor's principal value of largest size. A coupling is the size of eQVzz/h, for the isotope's tabulated quadrupole moment Q (Stone, IAEA, INDC(NDS)-0833, 2021). A site's number counts its element's sites in the structure's order.", "Spin–orbit coupling is left out, which can move the gradients at and beside Au. In our tests it moved some heavy elements' by next to nothing, and Bi's in Bi₂Se₃ by over half."], "caution": "Some of these results are doubtful; see the notes after them.", "structure": {"cell": {"a": 12.52, "b": 3.884, "c": 8.945, "beta": 120.27}, "sites": [["Pd", "4i", 0.3326, 0, 0.9869], ["Au", "2a", 0, 0, 0], ["Au", "4i", 0.0694, 0, 0.7417], ["Au", "4i", 0.1826, 0, 0.5356], ["Zn", "2d", 0, 0.5, 0.5], ["Zn", "4i", 0.2573, 0, 0.2258], ["Zn", "4i", 0.421, 0, 0.7564]], "relaxed_in": "r²SCAN", "starting_structure": "a calculated one from the Alexandria database"}, "values": {"sites": {"Pd": {"Vzz_1e21_V_per_m2": 3.6, "asymmetry": 0.09, "isotope": "105Pd", "quadrupole_coupling_size_MHz": 57.5, "highest_NQR_line_MHz": 17.2}, "Au1": {"Vzz_1e21_V_per_m2": 17.8, "asymmetry": 0.62, "Vzz_axis": "at 49° to its shortest bond (to Zn)", "isotope": "197Au", "quadrupole_coupling_size_MHz": 235, "highest_NQR_line_MHz": 125}, "Au2": {"Vzz_1e21_V_per_m2": 9.09, "asymmetry": 0.12, "Vzz_axis": "along b", "isotope": "197Au", "quadrupole_coupling_size_MHz": 120, "highest_NQR_line_MHz": 60.2}, "Au3": {"Vzz_1e21_V_per_m2": -8.82, "asymmetry": 0.48, "Vzz_axis": "along a", "isotope": "197Au", "quadrupole_coupling_size_MHz": 117, "highest_NQR_line_MHz": 60.6}, "Zn1": {"Vzz_1e21_V_per_m2": 2.57, "asymmetry": 0.74, "isotope": "67Zn", "quadrupole_coupling_size_MHz": 7.6, "highest_NQR_line_MHz": 2.1}, "Zn2": {"Vzz_1e21_V_per_m2": 3.71, "asymmetry": 0.56, "isotope": "67Zn", "quadrupole_coupling_size_MHz": 11.0, "highest_NQR_line_MHz": 3.11}, "Zn3": {"Vzz_1e21_V_per_m2": -2.85, "asymmetry": 0.31, "isotope": "67Zn", "quadrupole_coupling_size_MHz": 8.4, "highest_NQR_line_MHz": 2.47}}}, "ground_state": {"method": "r²SCAN", "program": "our DFT code", "energy_above_hull_meV_per_atom": 43, "magnetic_order": "none"}, "notes_on_the_results": {"notes": ["By Löwdin's projections in our DFT code, Au1's d orbitals hold 9.77 electrons, and dxy + dx²−y² − (dxz + dyz)/2 − dz² is 0.00, with z along the axis of Vzz; Au2's d orbitals hold 9.77 electrons, and dxy + dx²−y² − (dxz + dyz)/2 − dz² is 0.00, with z along the axis of Vzz; Au3's d orbitals hold 9.78 electrons, and dxy + dx²−y² − (dxz + dyz)/2 − dz² is +0.01, with z along the axis of Vzz. These counts move charge from anions to cations, so they compare only between sites with like neighbours, and to about 0.03 electron. A positive imbalance makes Vzz more positive, but uneven p orbitals, which aren't counted, often outweigh it.", "The gradient at Pd is what is left of large parts that cancel. In our repeats of gradients over 0.3 × 10²¹ V/m² that passed our other checks, our DFT code's and VASP's sizes differed by over a quarter at 3 of 36 sites of Pd.", "The gradient at Au1, Au2 and Au3 is less sure than the known error says. Those of linear gold(I) were 11 to 38% too small, and those of square-planar gold(III) up to 1.9 mm/s off, most of all where the measured one is near zero.", "At Pd, Zn1, Zn2 and Zn3, a coarser mesh of k-points may change the gradient by up to a quarter, or by 0.04 × 10²¹ V/m² where it is small."]}, "run_times": {"this_property": ["Our DFT code, r²SCAN single point with electric field gradients (12 atoms, 1,080 k-points): 56 s on 16 vCPUs (Intel Xeon).", "Our DFT code, r²SCAN single point with electric field gradients on a coarser k-mesh as a check (12 atoms, 525 k-points): 56 s on 4 vCPUs (Intel Xeon).", "Our DFT code, r²SCAN single point (12 atoms, 525 k-points): 31 s on 16 vCPUs (AMD EPYC).", "Together these used 27 vCPU-minutes."]}}